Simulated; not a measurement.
{"formula": "MgGa2", "space_group": "P6_3/mmc", "property": "surface energy and work function", "of": {"face": "(0 0 0 1)", "terminations": ["Mg, with Ga at 1.36 Å beneath it as cut", "Ga, with Ga at 0.74 Å beneath it as cut"]}, "method": {"name": "r²SCAN on a slab", "program": "dft", "known_error": "In our r²SCAN tests, work functions were 0.2 eV too low on average and up to 0.7 (37 faces of 16 crystals), and five elements' mean surface energies within 21% of measurement; compounds' are untested."}, "notes": ["The surface stress is rough: in our test on one face of a metal, it went from 0.8 to 1.9 N/m with the mesh and the thickness.", "The cut breaks 37.8 Mg–Ga (2.82 to 3.25 Å), 6.3 Ga–Ga (2.73 Å) and 6.3 Mg–Mg (3.47 Å) bonds per nm², for the two new faces together.", "The slab's two sides differ, so its energy and stress are their means, and any pair of numbers is in the order of the terminations.", "The slab is bare and stoichiometric. A learned potential (PET-OMat) chose its cut and starting positions, from which r²SCAN relaxed it, with its middle held. A reconstruction may have been missed, and no other thickness was tried."], "values": {"mean_surface_energy_J_per_m2": 0.82, "work_function_eV": [3.41, 4.18], "mean_tensile_surface_stress_averaged_over_directions_N_per_m": 0.6, "outer_atoms_move_out_from_slab_middle_A": [{"Mg": -0.1}, {"Ga": -0.33}]}, "structure": {"cell": {"a": 4.283, "c": 6.937}, "sites": [["Mg", "2b", 0, 0, 0.25], ["Ga", "4f", "1/3", "2/3", 0.0533]], "relaxed_in": "r²SCAN", "starting_structure": "a measured one from the Crystallography Open Database", "slab": {"atoms": 12, "thickness_A": 13.9, "surface_cell": {"a": 4.28, "b": 4.28, "gamma": 120.0}}}, "ground_state": {"method": "r²SCAN", "program": "dft", "energy_above_hull_meV_per_atom": 0, "magnetic_order": "none"}, "notes_on_the_results": {"notes": ["Another cut of this face gives 0.89 J/m²."]}, "run_times": {"this_property": ["The learned potential PET-OMat, first guess at the structure, which DFT may not use (6 atoms): 10 s on 4 vCPUs (AMD EPYC).", "The learned potential PET-OMat, screening and relaxations of candidate slabs, 3 runs (at most 112 atoms): from 31 s (1 face) to 9.3 min (12 faces) on 16 vCPUs, summing to 11 min.", "r²SCAN relaxation in a fixed cell, 6 runs (cell with vacuum): from 10 s (12 atoms, 81 k-points, 4 steps) to 57 s (30 atoms, 36 k-points, 7 steps) on 16 vCPUs (AMD EPYC), summing to 3.6 min.", "r²SCAN single point, 6 runs: from 18 s (12 atoms, 1,040 k-points) to 56 s (24 atoms, 104 k-points, cell with vacuum) on 16 vCPUs (AMD EPYC), summing to 3.4 min.", "r²SCAN single point, 4 runs: from 16 s (6 atoms, 1,690 k-points) to 80 s (6 atoms, 2,028 k-points) on 4 vCPUs (AMD EPYC), summing to 3.0 min.", "Together these used 4.9 vCPU-hours.", "These runs were for 6 cuts of its faces together."]}}